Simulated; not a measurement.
{"formula": "GdPt2", "space_group": "Fd-3m", "property": "relaxed structure and ground state", "method": {"name": "RPBE", "program": "dft", "in_general": "The crystal is relaxed with density functional theory in a plane-wave PAW code, using RPBE, a GGA functional, with spin. DFT starts from a learned potential's guess (PET-MAD or PET-OMat) where that lies near the starting structure, and from the starting structure too where the guess goes far. A few collinear magnetic orders are tried wherever a moment survives, and the relaxation keeps the starting symmetry unless such an order lowers it. All this is at 0 K, for perfectly ordered crystals, without zero-point energy, spin–orbit coupling, a Hubbard U or long-range dispersion forces."}, "values": {"volume_Å3_per_atom": 19.64, "density_g_per_cm3": 15.43, "formation_energy_eV_per_atom": -1.078, "band_gap_eV": 0.0, "magnetic_order": "antiferromagnetic", "net_spin_moment_μB_per_formula_unit": 0.0, "largest_atomic_spin_moment_μB": 6.95}, "structure": {"origin_choice": 2, "cell": {"a": 7.782}, "sites": [["Gd", "8a", 0.125, 0.125, 0.125], ["Pt", "16d", 0.5, 0.5, 0.5]], "relaxed_in": "RPBE", "starting_structure": "a measured one from the Crystallography Open Database", "before_relaxation": {"space_group": "Fd-3m", "origin_choice": 2, "cell": {"a": 7.634}, "sites": [["Gd", "8a", 0.125, 0.125, 0.125], ["Pt", "16d", 0.5, 0.5, 0.5]]}}, "measured": ["Measured at an unlisted temperature: a = 7.634 Å (Journal of Physics F 6, 1125, 1976; COD 1522996). The relaxed volume is 5.9% larger."], "notes_on_the_results": {"notes": ["Relaxed GdPt₂: space group Fd-3m, 6 atoms in the primitive cell, 19.64 Å³ per atom, 15.43 g/cm³", "Neighbours: Gd has 12 Pt at 3.23 Å and 4 Gd at 3.37 Å. Pt has 6 Pt at 2.75 Å and 6 Gd at 3.23 Å [icosahedron].", "Formation energy: −1.078 eV per atom, from ferromagnetic hcp Gd (space group P6_3/mmc) and fcc Pt (space group Fm-3m).", "Magnetism: undecided, since the lowest states are too close to rank with confidence. One has a net moment of 7.0 μB per formula unit, and the results here are for another, which is antiferromagnetic, with no net moment. Spins are opposed in 3/4 of the Gd–Gd pairs at 3.37 Å. The spins form (111) layers 1.1 to 3.4 Å apart, two up and two down. The moments within atomic spheres, whose radii are about 0.4 of each atom's shortest bond and so grow with it, are Gd ±6.95 μB.", "This is the lowest state found from five collinear starts. On the structure relaxed from parallel spins, rougher runs with fewer k-points give the states these energies in meV per Gd, by the share of Gd–Gd pairs that are opposed: this order (3/4 at 3.37 Å), −1.8; all at 3.37 Å, −0.7; half at 3.37 Å, −0.6; 1/4 at 3.37 Å, −0.1; parallel, 0. With the full k-points, and relaxed only where that promised a gain, this state lies 1.7 meV per Gd below parallel spins. This order promised next to none, so its structure is the one to which the parallel start relaxed.", "Band gap (RPBE): none, so it is a metal. The density of states at the Fermi level, averaged over about 0.1 eV, is 0.51 per eV per atom."]}, "run_times": {"this_calculation": ["RPBE single point, 10 runs (spin-polarised): from 5 s (6 atoms, 7×7×7 k-mesh, light settings) to 31 s (12 atoms, 216 k-points, light settings) on 4 vCPUs, summing to 2.1 min.", "RPBE single point (12 atoms, 512 k-points, spin-polarised): 30 s on 16 vCPUs (Intel Xeon).", "RPBE relaxation (6 atoms, 7×7×7 k-mesh, spin-polarised, 5 steps): 14 s on 4 vCPUs (Intel Xeon).", "RPBE single point with band energies (12 atoms, 512 k-points, bands at 98 k-points, spin-polarised): 29 s on 16 vCPUs (Intel Xeon).", "Together these used 25 vCPU-minutes."]}}